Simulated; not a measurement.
{"step": "Ru(cymene)(tmm)* + O* → Ru(CH2C(CH)CH2)(cymene)* + OH*", "abbreviations": {"tmm": "trimethylenemethane, C4H6", "cymene": "p-cymene, C10H14"}, "face": "Ru(0001)", "about": "Part of a network of reactions for the thermal atomic layer deposition of Ru on itself. The slab was cut from the crystal at rev-vdW-DF2's lattice (a = 2.711, c = 4.276 Å), and is 6.4 Å thick, with its lowest 50% of atoms held. In rev-vdW-DF2's tests of this slab with Cl, CO and an adatom, a finer k-mesh than the energies' moved an energy of adsorption by up to 0.01 eV (0.5%), a wider cell (where the site was the same) by 0.01 eV (0.6%), and more held layers by 0.07 eV (3.3%), where the percentages are of those energies' mean size.", "method": "Plane-wave PAW DFT in our DFT code. rev-vdW-DF2 made the structures and vibrations, from starts that learned potentials proposed, and r²SCAN+rVV10, optB88-vdW and RPBE are single points on those structures. optB88-vdW is close kin to rev-vdW-DF2, so their agreement shows little, and RPBE has no dispersion, so it binds large fragments too weakly. A star marks what is adsorbed. Each fragment is alone in its cell on a clean face, where a film that grows is crowded and rough. Energies are electronic, with no zero-point energy unless they say so. The slab is Ru100, with its lowest 50 atoms held, in a cell of 1.59 nm² by 27.5 Å, with a dipole correction. Its k-mesh is 2×2 shifted for structures and 3×3 shifted for energies, which are extrapolated from a Gaussian smearing of 0.2 eV. Each energy had a search for lower electronic states. rev-vdW-DF2's also tested for a magnet, and the other methods have spin only where it found one. Wavenumbers are with the slab held still, so by the reduced mass the stretch of a bond to one of its atoms is too low, by up to about half where that atom is much the lighter. Reactants and products are each at their lowest found, and apart, from runs that aren't among those timed here. For a metal complex that any cycle doses, a whole silane, H2, O2, O3 and N2O, that is only among the forms in which it lands from the gas. Atoms count as bonded within 1.22 times the sum of their covalent radii plus 0.1 Å, and hollows of different stacking aren't told apart.", "search": "The learned potential PET-MAD began 18 scans and 40 guesses with the bonds half made, and refined the lowest, which it also tried at 24 other places. Another learned potential climbed from 32 copies of the lowest tops. DFT tried 3 of the lowest paths, and a lower one may exist. Moves between sites and conformers are taken to be faster than the step. One calculator jumped between all these structures, which is the likely cause of any warning on its trajectory's energy.", "known_errors": ["Against 15 barriers of small molecules on Ru, Rh, Ir and NiAl, derived from measurements (three are those of functionals that match molecular beams, one of them RPBE), the mean absolute error was 0.41 eV (46% of the mean size) in rev-vdW-DF2, 0.50 (55%) in r²SCAN+rVV10, 0.35 (39%) in optB88-vdW and 0.16 (18%) in RPBE. On average rev-vdW-DF2 put the 7 from the gas 0.56 eV (77%) too low, the 5 splittings on the surface 0.29 eV (31%) too low and the 3 recombinations 0.28 eV (22%) too high. In rev-vdW-DF2, 29 differences between them of over 0.2 eV (0.87 on average) were 58% off, and 86% had the right sign. So rev-vdW-DF2 missed our pass mark (0.2 eV and 25%, with differences under 50% off and 85% right in sign). RPBE met it. Trends between faces are barely tested. No measured case had a halogen, a precursor or a large ligand, or was on Mo or a silicide.", "In all 26 whole reactions that were checked against tabulated enthalpies (of metal halides, carbonyls and RuO₄), all four methods put the way from the gaseous precursor to the film too far uphill, by a mean 1.6 to 1.9 eV a molecule (47% to 57% of the mean size). Their spread doesn't show this error, and how it's shared among the steps is unknown.", "A random 162 steps were searched again on PET-MAD alone, about three times as hard and from another seed. In rev-vdW-DF2 its top was over 0.1 eV lower (about 14% of a typical barrier) in 24, and that much higher in 11. Only 10 of the lower ones were converged saddles that lead to the products, and those were at most 0.5 eV lower.", "As a test of the program alone, VASP made r²SCAN+rVV10 single points on the same structures for 1099 steps of smaller fragments without spin. Its barriers differed from our DFT code's by a mean 0.004 eV (0.6% of their mean size), and by at most 0.03."], "outcome": "The top is a saddle that was converged on DFT's forces, with a negative curvature along its mode. DFT relaxations from its two sides gave the structures before and after it. Those could stop at 0.05 eV/Å, so either may be a shelf and no true minimum.", "top_above_the_reactants_eV": {"rev-vdW-DF2": 1.25, "r²SCAN+rVV10": 1.41, "optB88-vdW": 1.22, "RPBE": 0.49, "range": "0.92 eV, 84% of their mean size (0.19 eV without RPBE)"}, "reaction_energy_eV": {"rev-vdW-DF2": -2.17, "r²SCAN+rVV10": -2.19, "optB88-vdW": -2.17, "RPBE": -2.21, "range": "0.04 eV, 2% of their mean size (0.02 eV without RPBE)", "signs": "agree"}, "rates": {"about": "By transition-state theory, at kT/h over the highest in free energy of the top and the two sides, with no tunnelling, diffusion or count of equivalent paths. Where two fragments meet, a constant is per site, and is to be multiplied by both coverages. The adsorbate's atoms vibrate harmonically on a rigid slab, with imaginary modes and those under 50 cm⁻¹ raised to that, which understates the entropy of what is loosely bound.", "°C": [200, 300, 400], "forward": {"rev-vdW-DF2_zero_point_change_to_the_top_eV": -0.08, "rev-vdW-DF2_prefactor_over_the_top_at_300_°C_per_s": "1.4e+13", "log10_rate_constant_per_s": {"rev-vdW-DF2": [0.6, 2.8, 4.4], "r²SCAN+rVV10": [-1.1, 1.4, 3.2], "optB88-vdW": [0.9, 3.1, 4.6], "RPBE": [8.8, 9.6, 10.1], "range": [9.9, 8.2, 6.9], "range_without_RPBE": [2.0, 1.7, 1.4]}}, "backward": {"rev-vdW-DF2_zero_point_change_to_the_top_eV": -0.09, "rev-vdW-DF2_prefactor_over_the_top_at_300_°C_per_s": "7.1e+12", "log10_rate_constant_per_s": {"rev-vdW-DF2": [-22.6, -16.4, -12.0], "r²SCAN+rVV10": [-24.5, -18.0, -13.4], "optB88-vdW": [-22.3, -16.2, -11.8], "RPBE": [-14.9, -10.0, -6.6], "range": [9.6, 8.0, 6.8], "range_without_RPBE": [2.2, 1.8, 1.6]}}}, "in_rev-vdW-DF2": {"apart": {"Ru(cymene)(tmm)*": "C to 1 Ru (×3); H to 1 Ru", "O*": "O to 3 Ru", "Ru(CH2C(CH)CH2)(cymene)*": "Ru to 3 Ru; C to 2 Ru; C to 1 Ru (×3)", "OH*": "O to 3 Ru"}, "along_the_path": {"before": {"eV_against_the_top_on_the_structures_mesh": -0.77, "parting_C6–H7_Å": 1.13, "forming_H7–O36_Å": 2.24, "bonded": "C to 1 Ru; C to 2 Ru; H to 1 Ru; O to 3 Ru"}, "top": {"eV_against_the_top_on_the_structures_mesh": 0.0, "parting_C6–H7_Å": 1.54, "forming_H7–O36_Å": 1.3, "bonded": "C to 1 Ru (×2); H to 1 Ru; O to 3 Ru"}, "after": {"eV_against_the_top_on_the_structures_mesh": -0.88, "parting_C6–H7_Å": 2.8, "forming_H7–O36_Å": 0.99, "bonded": "C to 1 Ru; C to 3 Ru; H to 1 Ru; O to 3 Ru"}}, "at_the_top": {"bonds_to_the_slab_Å": {"C6–Ru(s)": [2.12], "C9–Ru(s)": [2.48], "H10–Ru(s)": [1.98], "O36–Ru(s)": [2.07, 2.08, 2.12]}, "own_bonds_Å": {"Ru1–C2": 2.2, "Ru1–C5": 2.05, "C2–C5": 1.43, "Ru1–C6": 2.3, "C5–C6": 1.48, "Ru1–C9": 2.21, "C5–C9": 1.45, "Ru1–C16": 2.22, "C12–C16": 1.5, "Ru1–C17": 2.19, "C16–C17": 1.43, "Ru1–C19": 2.25, "C17–C19": 1.43, "Ru1–C21": 2.26, "C19–C21": 1.42, "C21–C22": 1.51, "C22–C24": 1.54, "C22–C28": 1.53, "Ru1–C32": 2.26, "C21–C32": 1.43, "Ru1–C34": 2.21, "C16–C34": 1.43, "C32–C34": 1.41}, "bader_charge_e": -0.65, "bader_charges_e": {"Ru1": 0.69, "C2": -0.12, "C5": -0.12, "C6": -0.43, "C9": -0.24, "C12": 0.05, "C16": -0.07, "C17": -0.08, "C19": -0.09, "C21": -0.06, "C22": 0.07, "C24": 0.02, "C28": 0.01, "C32": -0.09, "C34": -0.08, "O36": -0.97}, "work_function_eV": {"clean": 5.29, "with_it": 3.64}, "d_band_centre_of_the_bonded_atoms_when_clean_eV": -1.46, "largest_move_of_a_slab_atom_Å": 0.08, "wavenumbers_cm-1": "1455i 26 34 40 55 59 65 92 108 142 160 174 180 212 221 231 237 261 296 309 325 339 342 351 365 369 381 409 422 436 448 472 505 543 578 621 658 678 679 742 768 790 813 824 846 849 873 876 883 908 909 920 929 945 968 972 988 1000 1021 1039 1072 1077 1100 1126 1144 1150 1190 1203 1259 1260 1284 1287 1312 1347 1362 1366 1370 1371 1375 1425 1432 1436 1437 1439 1447 1452 1459 1470 1514 2586 2890 2907 2930 2935 2938 2990 2997 3000 3003 3013 3026 3030 3081 3082 3095 3096 3118 3121", "structure_Å": "Ru1 0.00 0.00 3.90; C2 1.57 -1.53 3.64; H3 2.59 -1.16 3.77; H4 1.33 -2.48 4.12; C5 0.87 -1.16 2.45; C6 1.14 0.19 1.92; H7 -0.14 1.04 2.05; H8 2.09 0.62 2.29; C9 -0.53 -1.57 2.44; H10 -1.33 -0.99 1.89; H11 -0.82 -2.52 2.88; C12 -1.52 -1.74 6.35; H13 -2.09 -1.59 7.29; H14 -2.16 -2.28 5.65; H15 -0.65 -2.37 6.59; C16 -1.10 -0.41 5.78; C17 0.17 0.16 6.08; H18 0.87 -0.40 6.70; C19 0.58 1.42 5.55; H20 1.57 1.80 5.77; C21 -0.27 2.12 4.65; C22 0.12 3.44 4.02; H23 -0.34 3.45 3.01; C24 -0.52 4.59 4.81; H25 -0.10 4.64 5.83; H26 -1.61 4.47 4.90; H27 -0.32 5.55 4.31; C28 1.62 3.64 3.85; H29 1.81 4.56 3.28; H30 2.13 3.75 4.82; H31 2.09 2.81 3.30; C32 -1.56 1.57 4.37; H33 -2.21 2.07 3.64; C34 -1.95 0.32 4.89; H35 -2.90 -0.12 4.58; O36 -1.03 1.68 1.35; Ru(s) 0.43 0.87 0.04; Ru(s) -1.01 -1.52 0.01; Ru(s) -2.42 0.88 0.05; Ru(s) -0.99 3.31 0.06"}}, "notes": ["Ru(cymene)(tmm)* is taken as it lands from the gas, with no full bond from its Ru to the slab. A form with one may be much lower, and may be the one in which it lands on another face.", "Whatever has over nine atoms other than H is in a wider cell than the rest. Each energy is taken against its own cell's clean slab."], "run_times": ["a search for a fragment's poses with the learned potential PET-MAD (135 atoms): 1,266 s on 16 vCPUs (AMD EPYC).", "a search for a step's saddles with the learned potential PET-MAD (136 atoms): 3,720 s on 16 vCPUs (AMD EPYC).", "rev-vdW-DF2 search for a saddle and its ends in our DFT code, with the learned potential PET-MAD choosing the steps, 2 runs (136 atoms): 2,319 to 4,365 s each on 16 vCPUs (AMD EPYC).", "rev-vdW-DF2 relaxation of a slab in our DFT code (100 atoms): 82 s on 16 vCPUs (AMD EPYC).", "rev-vdW-DF2 single point on a slab in our DFT code, with a search for lower electronic states, 3 runs (100 to 136 atoms): 43 to 1,576 s each on 16 vCPUs (AMD EPYC, Intel Xeon).", "r²SCAN+rVV10 single point on a slab in our DFT code, with a search for lower electronic states, 2 runs (100 to 136 atoms): 330 to 640 s each on 16 vCPUs (AMD EPYC).", "optB88-vdW single point on a slab in our DFT code, with a search for lower electronic states, 2 runs (100 to 136 atoms): 94 to 237 s each on 16 vCPUs (AMD EPYC).", "RPBE single point on a slab in our DFT code, with a search for lower electronic states, 2 runs (100 to 136 atoms): 73 to 186 s each on 16 vCPUs (AMD EPYC).", "searches for saddles and their ends with a learned potential, and not DFT (136 atoms): 22 s on one shared H100.", "rev-vdW-DF2 force constants of an adsorbate by finite differences in our DFT code, 6 runs (136 atoms): 2,081 to 2,917 s each on 16 vCPUs (AMD EPYC)."]}